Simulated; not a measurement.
{"formula": "VPS4", "space_group": "C2/m", "property": "magnetic ground state among collinear orders", "method": {"name": "r²SCAN+rVV10", "program": "dft", "known_error": "On insulators without a U in our tests, it told rightly whether a magnet has a net moment or is an antiferromagnet in 124 of 135, missed measured ordered moments by 0.4 μB on average, and gave an order to 9 of 22 that really have none. Its competing phases and elements may have used one too. Put on one zero, their energies agreed within 0.13 meV per atom in nine of ten, but about one magnetic run in fifty ended in another state."}, "notes": ["The moments are spins alone, and a site's is that within a sphere whose radius is about 0.4 of its atom's shortest bond.", "Without a U, the gap in r²SCAN+rVV10 of a compound with moments on an open d shell can be several times too narrow."], "caution": "Some of these results are doubtful; see the notes after them.", "structure": {"cell": {"a": 10.899, "b": 7.277, "c": 6.225, "beta": 91.45}, "sites": [["V", "4g", 0, 0.247, 0], ["P", "4i", 0.3013, 0, 0.1685], ["S", "4i", 0.1098, 0, 0.1981], ["S", "4i", 0.3671, 0, 0.8604], ["S", "8j", 0.1313, 0.2646, 0.699]], "relaxed_in": "r²SCAN+rVV10", "starting_structure": "a calculated one from the Open Quantum Materials Database"}, "values": {"magnetic_order": "antiferromagnetic", "kind_of_order_is_decided_in_this_method": true, "net_moment_μB_per_formula_unit": 0.0, "site_moments_μB": {"V": [1.64, -1.64]}, "list_of_orders": [{"order": "the ground state's order (spins opposed in all of the V–V pairs at 3.71 Å, none at 5.40 Å and all at 6.20 Å)", "energy_meV_per_magnetic_atom": -10.8}, {"order": "spins opposed in all of the V–V pairs at 3.71 Å, none at 5.40 Å and none at 6.20 Å", "energy_meV_per_magnetic_atom": -10.3}, {"order": "spins opposed in all of the V–V pairs at 3.71 Å, all at 5.40 Å and all at 6.20 Å", "energy_meV_per_magnetic_atom": -9.5}, {"order": "spins opposed in all of the V–V pairs at 3.71 Å, all at 5.40 Å and none at 6.20 Å", "energy_meV_per_magnetic_atom": -9.1}, {"order": "parallel spins", "energy_meV_per_magnetic_atom": 0}]}, "ground_state": {"method": "r²SCAN+rVV10", "program": "dft", "energy_above_hull_meV_per_atom": 0}, "notes_on_the_results": {"notes": ["By their coarse meshes of k-points, the list's energies can be several meV off.", "Spins are opposed in all of the V–V pairs at 3.59 Å and in all at 3.68 Å.", "This is the lowest state found from 13 collinear starts. The list's distances and energies, per V, are from rougher runs with fewer k-points, on the structure relaxed from parallel spins. With the two compared states relaxed and with the full k-points, this state lies 17.3 meV per V below parallel spins. The list leaves out further states, from −7.8 up."]}}